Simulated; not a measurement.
{"formula": "CsKFe4S6", "space_group": "Amm2", "property": "effective masses", "method": {"name": "r²SCAN without spin–orbit coupling or phonons, as the bare bands' conductivity masses, averaged over each edge's carriers at 300 K", "program": "The DFT code and BoltzTraP2 26.3.1"}, "notes": ["A carrier's mass is the harmonic mean over directions.", "The distance to the next band is the least at one k-point, among the states within 0.1 eV of the edge.", "The masses are averaged over magnetic domains.", "The moments are held in their order, which a real crystal may have lost at 300 K. Another order, even of nearly the same energy, can halve or double a heavy mass.", "The remaining notes are on the crystal's structure and ground state.", "r²SCAN can choose the wrong magnetic order, or give one to a crystal that really has none."], "caution": "Some of these results are doubtful; see the notes after them.", "values": {"electron_mass_mₑ": 19, "electron_masses_by_direction_mₑ": {"along a": 14, "along b": 20, "along c": 28}, "electron_density_of_states_mass_mₑ": 14, "effective_density_of_conduction_states_at_300_K_per_cm3": 1.3e+21, "distance_to_the_next_conduction_band_of_its_spin_eV": 0.0, "hole_mass_mₑ": 7.5, "hole_masses_by_direction_mₑ": {"along a": 3.4, "along b": 18, "along c": 20}, "hole_density_of_states_mass_mₑ": 7.8, "effective_density_of_valence_states_at_300_K_per_cm3": 5.5e+20, "distance_to_the_next_valence_band_of_its_spin_eV": 0.0}, "structure": {"cell": {"a": 5.502, "b": 9.296, "c": 11.612}, "sites": [["Cs", "2a", 0, 0, 0], ["K", "2b", 0.5, 0, 0.3483], ["Fe", "8f", 0.2498, 0.1437, 0.6708], ["S", "2a", 0, 0, 0.5594], ["S", "2b", 0.5, 0, 0.7832], ["S", "4d", 0, 0.2222, 0.2749], ["S", "4e", 0.5, 0.2355, 0.0583]], "relaxed_in": "r²SCAN", "starting_structure": "a calculated one from the Materials Project"}, "ground_state": {"method": "r²SCAN", "program": "dft", "energy_above_hull_meV_per_atom": 5, "magnetic_order": "antiferromagnetic"}, "notes_on_the_results": {"notes": ["The gap of these bands, 1.39 eV, is well under HSE06's, 2.45, but HSE06 can overstate the gaps of such compounds, so either may be the nearer.", "The magnetic cell is twice as large as the crystal's primitive cell. That folds the bands, so the next band can be the same one, brought from another wavevector.", "The remaining notes are on the crystal's structure and ground state.", "Without a U, the gap in r²SCAN of a compound with moments on an open d shell can be several times too narrow."], "on_the_method": {"known_error": "We have no test on magnets or on bands as narrow as its electrons' and holes', whose masses depend strongly on the functional, and whose real carriers often hop as small polarons."}}, "run_times": {"this_property": ["r²SCAN single point with band energies, 6 runs (24 atoms, 72 k-points, spin-polarised): from 50 s (bands at 1 k-point) to 11 min (bands at 320 k-points) on 16 vCPUs (Intel Xeon), summing to 27 min.", "BoltzTraP2, band interpolation and Boltzmann transport (24 atoms, 36 bands, 392 irreducible k-points): 10 s on 4 vCPUs (Intel Xeon).", "Together these used 7.1 vCPU-hours."]}}